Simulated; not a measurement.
{"formula": "TiRu4Sn3", "space_group": "I4/mmm", "property": "optical response and colour of a metal", "method": {"name": "r²SCAN", "program": "dft", "known_error": "In our tests on 21 metals, its reflectance near 633 nm missed the measured one by 4 percentage points in the median, but by 19 to 28 in copper, TiN and AuAl₂, and in an earlier test by 38 in VN."}, "notes": ["The spectrum is that of independent particles, without local fields or spin–orbit coupling. The free electrons' damping isn't calculated, but taken as 0.1 eV. The transitions between bands are smeared by 0.1 eV, and their lifetimes, which would smooth peaks and dips, are left out.", "A reflectance is a flat surface's at normal incidence, and the colour is that of its mirror reflection in daylight. They and ε are means over polarisations. The film is free-standing and has that mean ε, and the sunlight is AM1.5G. The sphere is far smaller than the wavelength, and a value for a range is a mean over photon energy.", "The lowest plasmon is taken as the first energy at which ε₁ rises through zero with an ε₂ under 2, or under 5 if that zero is sharp. The strongest peak of energy loss can lie far higher. Over 8 eV ε₁ often grazes zero, so the plasmon can be many eV wide, and another zero could have counted. Its energy hasn't been tested against measurement."], "structure": {"cell": {"a": 4.476, "c": 12.647}, "sites": [["Ti", "2a", 0, 0, 0], ["Ru", "8g", 0, 0.5, 0.1233], ["Sn", "2b", 0, 0, 0.5], ["Sn", "4e", 0, 0, 0.2464]], "relaxed_in": "r²SCAN", "starting_structure": "a calculated one from the Alexandria database"}, "values": {"unscreened_plasma_energy_of_free_electrons_eV": 2.53, "least_unscreened_plasma_energy_over_polarisations_eV": 1.89, "polarisation_of_plasmon_and_onset": "across c", "lowest_plasmon_eV": 19.65, "interband_onset_eV": null, "reflectance_percent": {"450 nm": 52, "550 nm": 52, "633 nm": 50, "650 nm": 49}, "permittivity_at_633_nm": {"ε1": 18, "ε2": 20}, "interband_ε2": {"0.5 eV": 27, "0.75 eV": 20, "1 eV": 16, "1.25 eV": 16, "1.5 eV": 16, "2 eV": 20, "3 eV": 25, "5 eV": 11}, "colour_CIELAB": {"L*": 77, "a*": -1, "b*": -1, "C*": 1}, "sunlight_absorbed_by_an_opaque_piece_percent": 50, "daylight_through_a_10_nm_film_percent": 18, "width_of_hyperbolic_range_eV": 0.0, "absorption_of_a_small_sphere_in_water_um2_per_um3": {"400 to 700 nm": 7.8, "700 to 1350 nm": 3.2}, "mean_interband_ε2_from_800_to_2500_nm": 18}, "ground_state": {"method": "r²SCAN", "program": "dft", "energy_above_hull_meV_per_atom": 52, "magnetic_order": "none"}, "notes_on_the_results": {"notes": ["The free electrons' plasma energy is 2.53 eV (2.8 across c and 1.9 along c). The plasmon is given for light polarised across c, where the crystal conducts best. That polarisation's ε₁ first rises through zero at 0.52 eV, but with an ε₂ of 34 that is too damped to count as a plasmon. The lowest zero that is sharp, or has little loss, is the plasmon at 19.65 eV.", "Up to 8 eV, the mean ε₂ of the transitions between bands has local peaks of 25 at 3.0 eV and 11 at 6.3 eV. For light polarised across c, the ε₂ of the transitions between bands is already over 1 at 0.3 eV, the lowest energy that is looked at, so no onset is given. A clear window, in which it stays under 1 just above the plasmon, is looked for only where the plasmon lies under 5 eV.", "At 633 nm, depending on the polarisation, it reflects 49% across c and 52% along c, a contrast of 3 points.", "The absorption of a small sphere of it in water has no strong, clear peak between 0.5 and 5 eV, but rises to 45 μm² per μm³ by 5 eV. The sphere's plasmon needs ε₁ near −3.5 and a small ε₂.", "From 4.47 eV to 4.96 eV, ε₁ is negative for one polarisation and positive for another, and that is the widest of several such stretches. But to count as hyperbolic it has to be larger in size than ε₂ in both, and no such range is 0.05 eV wide. Within that stretch it comes nearest at 4.64 eV, where ε is 1.5 + 12i across c and −1.4 + 12i along c."]}, "run_times": {"this_property": ["r²SCAN single point with independent-particle optics (8 atoms, 512 k-points, 124 bands, k·p interpolation between the k-points): 92 s on 4 vCPUs (Intel Xeon)."]}}